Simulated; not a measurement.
{"formula": "Cu3ScS3", "space_group": "R-3", "property": "infrared spectrum", "method": {"name": "r²SCAN, from the harmonic vibrations at Γ and the Born charges", "program": "dft", "known_error": "In our tests of r²SCAN on 200 measured infrared and Raman lines of 41 crystals, half of the frequencies were within 1.6% and nine in ten within 7%, soft ones worst, but no intensity was compared with a measurement."}, "notes": ["By symmetry, the optical modes are 7Ag + 7Eg, seen in Raman spectra alone; and 6Au + 6Eu, seen in infrared spectra alone.", "Only a few kinds of bond are examined in naming a mode's motion, so it may also stretch others.", "The lines are at their harmonic, transverse frequencies. Stability away from Γ wasn't calculated. Intensities are areas, averaged over directions and for a mole of the formula as it's written. A relative one has the largest as 100, and is null where symmetry forbids the line. Brackets give the direction of the field that is absorbed. Only the main shares of the kinetic energy are given.", "The remaining notes are on the crystal's structure and ground state.", "r²SCAN puts Cu's and Ag's filled d levels too high, so such a compound's gap is typically 0.6 to 1.1 eV too narrow, and can close."], "structure": {"cell": {"a": 6.534, "c": 18.449}, "sites": [["Cu", "18f", 0.0001, 0.335, 0.1239], ["Sc", "6c", 0, 0, 0.3337], ["S", "18f", 0.0014, 0.3388, 0.9204]], "relaxed_in": "r²SCAN", "starting_structure": "a calculated one from the Materials Project"}, "values": {"infrared_active_lines": 12, "strongest_line_cm-1": 235, "its_intensity_km_per_mol": 1536, "total_intensity_km_per_mol": 3196, "highest_polar_longitudinal_frequency_cm-1": 340, "lines": [{"frequency_cm-1": 79, "symmetry": "Eg", "relative_intensity": null, "raman_active": true, "kinetic_energy": "Cu 91%"}, {"frequency_cm-1": 82, "symmetry": "Ag", "relative_intensity": null, "raman_active": true, "kinetic_energy": "Cu 89%"}, {"frequency_cm-1": 85, "symmetry": "Eu (⊥ c)", "relative_intensity": 0, "raman_active": false, "kinetic_energy": "Cu 92%"}, {"frequency_cm-1": 88, "symmetry": "Au (∥ c)", "relative_intensity": 0, "raman_active": false, "kinetic_energy": "Cu 93%"}, {"frequency_cm-1": 90, "symmetry": "Eg", "relative_intensity": null, "raman_active": true, "kinetic_energy": "Cu 84%, S 16%"}, {"frequency_cm-1": 103, "symmetry": "Au (∥ c)", "relative_intensity": 0, "raman_active": false, "kinetic_energy": "Cu 87%"}, {"frequency_cm-1": 106, "symmetry": "Ag", "relative_intensity": null, "raman_active": true, "kinetic_energy": "Cu 89%"}, {"frequency_cm-1": 108, "symmetry": "Eg", "relative_intensity": null, "raman_active": true, "kinetic_energy": "Cu 86%"}, {"frequency_cm-1": 114, "symmetry": "Eu (⊥ c)", "relative_intensity": 4, "raman_active": false, "kinetic_energy": "Cu 83%"}, {"frequency_cm-1": 115, "symmetry": "Ag", "relative_intensity": null, "raman_active": true, "kinetic_energy": "Cu 96%"}, {"frequency_cm-1": 138, "symmetry": "Eu (⊥ c)", "relative_intensity": 5, "raman_active": false, "kinetic_energy": "Sc 49%, Cu 42%"}, {"frequency_cm-1": 143, "symmetry": "Ag", "relative_intensity": null, "raman_active": true, "kinetic_energy": "Sc 92%"}, {"frequency_cm-1": 165, "symmetry": "Au (∥ c)", "relative_intensity": 7, "raman_active": false, "kinetic_energy": "S 45%, Cu 41%", "motion": "stretches Cu–S"}, {"frequency_cm-1": 187, "symmetry": "Eg", "relative_intensity": null, "raman_active": true, "kinetic_energy": "Sc 85%"}, {"frequency_cm-1": 235, "symmetry": "Eu (⊥ c)", "relative_intensity": 100, "raman_active": false, "kinetic_energy": "S 62%, Sc 22%, Cu 15%", "motion": "stretches Cu–S"}, {"frequency_cm-1": 244, "symmetry": "Au (∥ c)", "relative_intensity": 59, "raman_active": false, "kinetic_energy": "Sc 62%, S 34%"}, {"frequency_cm-1": 256, "symmetry": "Eg", "relative_intensity": null, "raman_active": true, "kinetic_energy": "S 78%, Cu 21%", "motion": "stretches Cu–S"}, {"frequency_cm-1": 260, "symmetry": "Eg", "relative_intensity": null, "raman_active": true, "kinetic_energy": "S 88%", "motion": "stretches Cu–S"}, {"frequency_cm-1": 263, "symmetry": "Eu (⊥ c)", "relative_intensity": 11, "raman_active": false, "kinetic_energy": "S 87%", "motion": "stretches Cu–S"}, {"frequency_cm-1": 281, "symmetry": "Ag", "relative_intensity": null, "raman_active": true, "kinetic_energy": "S 89%", "motion": "stretches Cu–S"}, {"frequency_cm-1": 291, "symmetry": "Au (∥ c)", "relative_intensity": 16, "raman_active": false, "kinetic_energy": "S 76%", "motion": "stretches Cu–S"}, {"frequency_cm-1": 308, "symmetry": "Eu (⊥ c)", "relative_intensity": 7, "raman_active": false, "kinetic_energy": "S 97%", "motion": "stretches Cu–S"}, {"frequency_cm-1": 316, "symmetry": "Ag", "relative_intensity": null, "raman_active": true, "kinetic_energy": "S 95%", "motion": "stretches Cu–S"}, {"frequency_cm-1": 321, "symmetry": "Eg", "relative_intensity": null, "raman_active": true, "kinetic_energy": "S 91%", "motion": "stretches Cu–S"}, {"frequency_cm-1": 324, "symmetry": "Ag", "relative_intensity": null, "raman_active": true, "kinetic_energy": "S 96%", "motion": "stretches Cu–S"}, {"frequency_cm-1": 334, "symmetry": "Au (∥ c)", "relative_intensity": 0, "raman_active": false, "kinetic_energy": "S 96%", "motion": "stretches Cu–S"}]}, "ground_state": {"method": "r²SCAN", "program": "dft", "energy_above_hull_meV_per_atom": 10, "magnetic_order": "none"}, "notes_on_the_results": {"notes": ["The Born charges, as means over directions and each element's atoms, are 0.68 for Cu, 4.85 for Sc and −2.30 for S. A line's dipole needn't follow from the mean Born charges, since their principal values run from −2.87 to −1.27 for S."]}, "run_times": {"this_property": ["r²SCAN DFPT Γ-point phonons, permittivity and Born charges with their ground state (14 atoms, 100 k-points, further k-points of its own for the field's response): 5.7 min on 4 vCPUs (Intel Xeon 6975P-C)."]}}